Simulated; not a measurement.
{"formula": "TaVS4", "space_group": "P2/m", "property": "band gap", "method": {"name": "HSE06, without phonons or spin–orbit coupling", "program": "dft", "known_error": "In our tests HSE06 left no gap in two magnets that are measured to have one of about 1 eV or more."}, "notes": ["The calculation keeps the crystal's symmetry, so it could miss a gap that needs orbitals or charges to order, or atoms to pair.", "The remaining notes are on the crystal's structure and ground state.", "Without a U, r²SCAN+rVV10 can turn an insulating sulfide or selenide with moments into a metal, as r²SCAN did GaV₄S₈ in our tests, though most such metals had no gap in HSE06 either.", "r²SCAN+rVV10 can give a metal moments that are too large, or that the real one lacks, and can choose the wrong order."], "caution": "Some of these results are doubtful; see the notes after them.", "structure": {"cell": {"a": 5.834, "b": 3.364, "c": 6.311, "beta": 108.61}, "sites": [["Ta", "1a", 0, 0, 0], ["V", "1e", 0.5, 0.5, 0], ["S", "2m", 0.2563, 0, 0.7606], ["S", "2n", 0.2532, 0.5, 0.2467]], "relaxed_in": "r²SCAN+rVV10", "starting_structure": "a calculated one from the Alexandria database"}, "values": {"band_gap_eV": 0.0}, "ground_state": {"method": "r²SCAN+rVV10", "program": "dft", "energy_above_hull_meV_per_atom": 13, "band_gap_eV": 0.0, "band_gap_with_spin_orbit_eV": 0.0, "magnetic_order": "antiferromagnetic"}, "notes_on_the_results": {"notes": ["The bands touch, cross or nearly do, so any gap is under 0.05 eV.", "The band edges aren't followed once the gap has closed, so how far the bands overlap or have crossed is unknown.", "HSE06's state is the lower of two that were found with the d or f orbitals filled differently, by 3 meV per atom.", "The remaining notes are on the crystal's structure and ground state.", "Another structure of this formula, one from our own calculations in space group Pmn2_1, lies 8 meV per atom below the crystal."]}, "run_times": {"this_property": ["HSE06 single point with band energies, 2 runs (12 atoms, 70 k-points, bands at 12 k-points, spin-polarised): 8.0 to 9.8 min each on 16 vCPUs (AMD EPYC).", "PBEsol+U single point, 6 runs (12 atoms, 15 k-points, spin-polarised): 8 to 14 s each on 4 vCPUs (AMD EPYC), summing to 68 s.", "PBEsol+U search for the lowest filling of the orbitals (12 atoms, 15 k-points, spin-polarised, light settings): 1.9 min on 4 vCPUs (AMD EPYC).", "Together these used 5.0 vCPU-hours."]}}